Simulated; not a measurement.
{"formula": "FeScF5", "space_group": "P2_1/c", "property": "Bader charges", "method": {"name": "r²SCAN+U (U = 2.5 eV on Fe), with Bader's analysis of the density", "program": "our DFT code", "known_error": "In our tests on over 100 crystals, our DFT code's and VASP's mean charges of an element differed by 0.01 e in the median, and by about 0.3 e at most, in perchlorates, where our DFT code's match a calculation with all the electrons."}, "notes": ["A Bader charge is not an oxidation state: in a salt it's usually smaller, and in an alloy it also counts how the atoms share the space.", "Our own script averages the atoms' charges, and gives any maximum of the density on a bond between two like atoms of a non-metal or metalloid to those atoms.", "The remaining notes are on the crystal's structure and ground state.", "In our tests on five chlorides and bromides, the gap in r²SCAN with a U was up to 1.5 eV too narrow. We have tested no fluoride, whose gap may be several eV too narrow.", "r²SCAN+U can choose the wrong magnetic order, or give one to a crystal that really has none."], "caution": "The crystal's structure or ground state is in some doubt; see the notes after the results.", "structure": {"cell": {"a": 5.384, "b": 10.018, "c": 7.849, "beta": 108.1}, "sites": [["Fe", "4e", 0.0072, 0.0018, 0.2865], ["Sc", "4e", 0.4154, 0.2411, 0.1258], ["F", "4e", 0.1313, 0.1098, 0.1065], ["F", "4e", 0.153, 0.1069, 0.5296], ["F", "4e", 0.2843, 0.6303, 0.8361], ["F", "4e", 0.3268, 0.5951, 0.2847], ["F", "4e", 0.3841, 0.2059, 0.8675]], "relaxed_in": "r²SCAN+U (U = 2.5 eV on Fe)", "starting_structure": "a calculated one from the Alexandria database"}, "values": {"mean_charges_e": {"Fe": 1.62, "Sc": 2.27, "F": -0.78}, "mean_basin_volumes_Å3": {"Fe": 11.0, "Sc": 8.1, "F": 16.1}}, "ground_state": {"method": "r²SCAN+U", "program": "our DFT code", "energy_above_hull_meV_per_atom": 54, "magnetic_order": "antiferromagnetic", "kind_of_order_is_decided_in_this_method": false}, "notes_on_the_results": {"notes": ["The remaining notes are on the crystal's structure and ground state.", "The magnetic order is undecided, since the lowest states are too close to rank with confidence."]}, "run_times": {"this_property": ["Our DFT code, r²SCAN+U single point with Bader charges (28 atoms, 108 k-points, spin-polarised): 68 s on 16 vCPUs (AMD EPYC)."]}}